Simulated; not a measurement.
{"formula": "Ti3Mo2Zn", "space_group": "Cmmm", "property": "relaxed structure and formation energy", "method": {"name": "r²SCAN", "program": "dft", "known_error": "On alloys and other crystals with few anions or none in our tests, it missed measured formation enthalpies by 0.05 eV per atom and volumes by 1.5% on average. Its competing phases and elements may have used any of our builds. Put on one zero, their energies agreed within 0.13 meV per atom in nine of ten, but about one magnetic run in fifty ended in another state."}, "notes": ["A learned potential took the relaxation's first steps, and DFT finished it. No distortion of lower symmetry was looked for, except any that an order of spins or orbitals brings, so the crystal may be unstable against one.", "The hull is built from a list of measured and predicted phases of these elements, in the same method. Most of those were relaxed by a learned potential and then loosely by DFT, which in a few left the potential's cell as it was.", "In our tests the cohesive energies of 22 transition metals missed by 0.4 eV per atom on average, and a compound carries its elements' errors in proportion.", "The states at the Fermi level are averaged over about 0.1 eV.", "A label such as Ti1 counts that element's sites, in the structure's order.", "The formation energy is relative to ω-Ti (lower in r²SCAN than its usual form), bcc Mo and hcp Zn.", "Our list of phases has no other structure of this formula, so none was compared."], "values": {"formation_energy_eV_per_atom": -0.158, "energy_above_hull_meV_per_atom": 23, "cohesive_energy_eV_per_atom": 4.62, "band_gap_eV": 0.0, "states_at_fermi_level_per_eV_per_atom": 0.83, "unenhanced_sommerfeld_coefficient_mJ_per_K2_per_mol_of_atoms": 1.96, "density_g_per_cm3": 7.12, "volume_Å3_per_atom": 15.58, "magnetic_order": "none", "dimensions_of_bonding": 3, "is_polar": false, "nearest_neighbours_Å": {"Ti–Mo": 2.65, "Ti–Zn": 2.75}, "neighbours": {"Ti1": "4 Mo at 2.65 Å, 4 Zn at 2.75 Å and 6 Ti (4 at 3.17 and 2 at 3.24 Å)", "Ti2": "6 Mo (2 at 2.67 and 4 at 2.76 Å), 2 Zn at 2.78 Å and 6 Ti (2 at 2.96, 2 at 3.17 and 2 at 3.24 Å)", "Mo": "8 Ti (2 at 2.65, 2 at 2.67 and 4 at 2.76 Å), 2 Zn at 3.06 Å and 4 Mo (2 at 3.19 and 2 at 3.24 Å)", "Zn": "8 Ti (4 at 2.75 and 4 at 2.78 Å), 4 Mo at 3.06 Å and 2 Zn at 3.24 Å"}, "lowest_mixture_of_other_formulas": [{"formula": "Ti2MoZn", "space_group": "P4/mmm", "share_of_atoms": 0.667, "formation_energy_eV_per_atom": -0.214, "structure_is_from": "OQMD"}, {"formula": "Ti3Mo2", "space_group": "R-3m", "share_of_atoms": 0.208, "formation_energy_eV_per_atom": -0.101, "structure_is_by_analogy": true}, {"formula": "TiMo2", "space_group": "I4/mmm", "share_of_atoms": 0.125, "formation_energy_eV_per_atom": -0.147, "structure_is_from": "OQMD"}], "energy_above_that_mixture_meV_per_atom": 23}, "structure": {"cell": {"a": 4.452, "b": 12.963, "c": 3.239}, "sites": [["Ti", "2a", 0, 0, 0], ["Ti", "4i", 0, 0.3254, 0], ["Mo", "4j", 0, 0.1618, 0.5], ["Zn", "2c", 0.5, 0, 0.5]], "relaxed_in": "r²SCAN", "before_relaxation": {"source": "a calculated one from the Alexandria database", "space_group": "Cmmm", "cell": {"a": 4.47, "b": 13.054, "c": 3.246}, "sites": [["Ti", "2a", 0, 0, 0], ["Ti", "4i", 0, 0.3254, 0], ["Mo", "4j", 0, 0.1623, 0.5], ["Zn", "2c", 0.5, 0, 0.5]]}}, "notes_on_the_results": {"notes": ["No lower state came from starting with parallel or opposed spins."]}, "run_times": {"relaxation_and_ground_state": ["The learned potential PET-MAD, first guess at the structure, which DFT may not use (6 atoms): 11 s on 4 vCPUs (Intel Xeon).", "r²SCAN single point, 17 runs: from 8 s (6 atoms, 320 k-points, light settings) to 23 s (12 atoms, 160 k-points, spin-polarised, light settings) on 4 vCPUs (AMD EPYC), summing to 4.5 min.", "r²SCAN relaxation (6 atoms, 384 k-points, 6 steps): 21 s on 4 vCPUs (AMD EPYC).", "r²SCAN relaxation (6 atoms, 972 k-points, 5 steps): 13 s on 16 vCPUs (AMD EPYC).", "r²SCAN single point with band energies (6 atoms, 432 k-points, bands at 382 k-points): 7 s on 16 vCPUs (AMD EPYC).", "Together these used 25 vCPU-minutes."]}}